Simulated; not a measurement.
{"material": "amorphous SiO₂/largely crystalline HfO₂ with an oxide layer of 50% La and 50% Na", "family": "dipole layers between amorphous silica and largely crystalline hafnia", "design": {"dopant": "Na", "codopant": "La", "share": 50}, "added_cations_1e14_per_cm2": {"La": 3.63, "Na": 3.63}, "method": "Learned potentials made this structure. NEP89 quenched the two films, and PET-MAD relaxed them, and then, with every mass set to 25 u, melted the middle of the stack at 5000 K, held it at 3200 K for 4.5 ps, cooled it to 1400 K in 9 ps and then to 100 K, and relaxed it. r²SCAN at 500 eV (PAW, Γ point, dipole correction) then relaxed it for up to 12 steps, towards 0.12 eV/Å. Atoms tagged 0 stayed where the potentials put them, and those tagged 2 moved as one body. The undoped stacks' and crystalline oxides' values were calculated beforehand in the DFT code, with the same PAW files. A threshold shift is the vacuum step of a blank, which is the same stack with a layer of HfO₂, less this stack's.", "check_against_measurements": "This method missed its check: for six elements, differences between mean shifts were 0.32 V off, where 0.25 was allowed and predicting no change gives 0.44. That supports a large change's direction, and not its size. The other quantities are unchecked. No measured shift was compared for Na.", "limits": "There is no silicon channel, gate metal or fixed charge, and the layer was put at the interface by hand. The potentials have no explicit long-range electrostatics. PET-MAD's energies favour large dipoles more than r²SCAN's do, so it probably exaggerates differences between layers. The slab's free faces can set its gap. The melt's height is fixed by an assumed volume for each oxide, which the added thickness mostly repeats.", "note": "This is one small glass. Its step scatters from glass to glass by 0.6 to 1.2 V, depending on the layer, so only the mean of many is a prediction. A state's shares are as the DFT code divides it among the atoms, and another division would give other shares.", "zero_of_the_shifts": "The blank only adds HfO₂ to HfO₂, which should shift nothing, yet its vacuum step lies 0.26 ± 0.05 V from that of the stack with no layer, for an unknown cause. So the zero of these shifts is unsure by about that much, and those from the blank were mostly more negative than the measured ones.", "threshold_shift_of_all_cells_V": {"mean": -1.167, "standard_error": 0.083, "cells": 125, "mean_from_the_stack_with_no_layer": -0.897}, "r2SCAN": {"vacuum_step_hafnia_less_silica_eV": -0.802, "slab_gap_eV": 4.219, "highest_filled_state_shares": {"O": 0.79, "Si": 0.01, "Hf": 0.0, "La": 0.2, "Na": 0.0}, "lowest_empty_state_shares": {"O": 0.4, "Si": 0.01, "Hf": 0.57, "La": 0.02, "Na": 0.0}, "threshold_shift_V": 0.028, "largest_force_left_eV_per_angstrom": 0.102, "dopants": {"La": {"effective_coordination_number": 4.39, "oxygen_bond_angstrom": 2.361, "share_of_its_oxygens_on_Si": 0.65, "share_of_its_oxygens_on_Hf": 0.41}, "Na": {"effective_coordination_number": 4.15, "oxygen_bond_angstrom": 2.363, "share_of_its_oxygens_on_Si": 0.8, "share_of_its_oxygens_on_Hf": 0.33}}, "Si_O_Si_bridges": 40, "oxygens_on_one_Si": 16, "O_O_bonds": 0}, "structure_from_the_learned_potentials": {"cell_angstrom": [10.5, 10.5, 29.0], "elements": "O O O O O O Si O O O O Si O Si O O O O O O Si Si O O O Si O O Si Si O O Si O O O Si Si O O O Si O Si O Si O O O O O Si Si Si O O Si Si O Si O Si O Si O O O Si O O O Si O O O Hf O O O Hf Hf Hf O O O Hf Hf O O O O O O O O O O O Hf O O Hf O Hf O Hf O O Hf Hf O O Hf O O Hf Hf Hf O O O O O Hf Hf Hf O O O O O O Hf O O O Hf Hf O O Hf Hf O O La O O La O O La O Na O O O La Na Na Na", "tags": "1000110101101101010001000110101111010011010010111001100011011011001000101211222212112122121222211111122121122121211221122221211112122112111222121111111111111111", "positions_angstrom": [[9.25, 6.922, 17.85], [0.661, 9.747, 8.282], [6.392, 0.08, 6.018], [7.056, 6.276, 7.907], [9.142, 1.201, 12.072], [6.527, 4.328, 9.628], [3.548, 4.322, 8.529], [9.63, 3.093, 15.515], [1.014, 5.761, 5.66], [2.314, 7.956, 8.92], [1.724, 3.172, 12.347], [2.032, 4.522, 5.958], [1.798, 0.097, 13.895], [7.167, 9.083, 9.993], [0.21, 8.219, 6.164], [8.677, 2.012, 9.555], [8.786, 9.761, 7.007], [4.317, 6.769, 12.408], [6.623, 9.384, 8.432], [3.448, 2.837, 9.177], [7.683, 5.137, 8.838], [2.211, 0.801, 15.27], [4.848, 4.446, 7.56], [6.923, 8.059, 6.082], [3.56, 4.6, 5.307], [1.476, 6.556, 9.132], [6.61, 5.525, 11.95], [0.083, 6.417, 8.071], [1.903, 9.519, 9.298], [8.781, 2.547, 8.032], [8.682, 8.398, 10.161], [9.465, 1.564, 17.767], [9.66, 1.565, 16.107], [10.064, 7.761, 15.187], [0.452, 0.403, 5.904], [1.421, 6.777, 13.729], [10.4, 6.648, 6.461], [6.131, 1.59, 6.585], [2.794, 5.52, 9.539], [9.524, 7.227, 12.412], [1.228, 3.154, 5.51], [10.315, 6.75, 13.799], [7.602, 1.926, 7.144], [0.953, 1.858, 6.47], [0.554, 6.788, 10.476], [5.069, 4.354, 5.953], [8.638, 5.811, 10.03], [6.174, 8.048, 10.784], [4.699, 3.756, 11.558], [2.431, 1.623, 7.08], [10.278, 2.245, 7.525], [9.536, 4.72, 15.669], [8.028, 1.489, 10.964], [3.51, 1.493, 8.272], [5.62, 2.829, 5.633], [5.017, 1.381, 7.738], [9.435, 7.047, 10.753], [6.203, 4.093, 11.222], [8.871, 6.285, 5.974], [5.878, 7.044, 12.104], [1.518, 9.67, 10.826], [7.275, 6.494, 6.316], [7.14, 2.754, 11.601], [9.136, 8.044, 16.562], [2.263, 4.556, 7.57], [8.531, 4.134, 7.9], [7.195, 0.087, 10.675], [10.399, 9.663, 6.837], [6.222, 5.468, 5.561], [3.064, 0.186, 9.081], [3.256, 10.331, 16.063], [7.186, 9.444, 6.897], [6.576, 7.707, 13.404], [4.022, 10.266, 23.681], [3.914, 9.286, 19.806], [9.21, 8.176, 19.623], [9.258, 2.619, 21.68], [7.518, 7.826, 23.636], [7.524, 10.269, 23.684], [5.769, 3.867, 23.264], [5.751, 2.761, 19.485], [7.521, 1.208, 22.159], [0.379, 5.288, 16.366], [7.491, 1.539, 19.917], [4.02, 2.573, 23.631], [0.581, 0.225, 18.37], [4.024, 6.453, 22.158], [9.271, 0.089, 21.87], [7.359, 3.996, 19.784], [4.019, 5.016, 23.689], [7.709, 6.665, 20.004], [2.264, 2.613, 21.678], [0.524, 5.013, 23.693], [9.266, 7.867, 21.678], [5.773, 0.09, 21.866], [2.962, 4.07, 17.562], [5.731, 4.293, 17.742], [4.02, 6.629, 16.297], [2.526, 2.898, 19.568], [9.275, 4.299, 18.312], [4.151, 4.077, 19.789], [5.774, 9.118, 23.256], [5.767, 2.616, 21.676], [4.267, 3.162, 16.36], [7.519, 5.018, 23.693], [9.133, 2.702, 19.586], [5.937, 6.769, 18.128], [0.514, 2.571, 23.634], [9.268, 3.868, 23.268], [4.127, 5.686, 18.254], [5.773, 5.337, 21.874], [4.122, 1.439, 19.998], [7.521, 6.456, 22.164], [3.991, 6.782, 19.961], [9.75, 9.267, 17.467], [2.275, 9.115, 23.256], [0.525, 6.45, 22.161], [5.796, 8.312, 19.482], [0.305, 1.432, 20.01], [2.28, 7.862, 21.672], [7.514, 2.575, 23.636], [4.028, 7.824, 23.629], [9.273, 5.341, 21.881], [2.225, 8.102, 19.624], [4.021, 1.204, 22.156], [0.476, 5.457, 18.381], [2.232, 1.435, 18.213], [7.585, 9.236, 19.534], [0.878, 3.976, 19.598], [0.53, 7.821, 23.628], [2.122, 9.326, 17.965], [2.273, 5.335, 21.871], [9.272, 9.12, 23.261], [5.475, 9.446, 17.849], [0.432, 6.729, 20.009], [0.522, 10.262, 23.687], [7.51, 5.389, 18.362], [3.914, 0.082, 18.176], [5.126, 1.774, 17.633], [2.269, 0.087, 21.867], [0.52, 1.203, 22.161], [2.27, 3.867, 23.264], [2.167, 6.683, 18.097], [5.774, 7.866, 21.672], [3.212, 4.579, 13.04], [7.644, 8.218, 16.079], [0.713, 0.915, 16.114], [6.138, 6.457, 15.293], [9.597, 5.324, 14.138], [4.927, 4.27, 14.896], [2.296, 7.932, 15.909], [0.449, 9.29, 19.839], [2.394, 7.904, 11.926], [8.052, 5.184, 16.215], [8.56, 0.741, 15.342], [2.9, 2.274, 15.179], [1.025, 1.2, 12.004], [8.151, 2.48, 13.752], [7.415, 10.434, 17.373], [8.049, 9.424, 13.971]]}, "structure_after_r2SCAN": {"cell_angstrom": [10.5, 10.5, 29.0], "elements": "O O O O O O Si O O O O Si O Si O O O O O O Si Si O O O Si O O Si Si O O Si O O O Si Si O O O Si O Si O Si O O O O O Si Si Si O O Si Si O Si O Si O Si O O O Si O O O Si O O O Hf O O O Hf Hf Hf O O O Hf Hf O O O O O O O O O O O Hf O O Hf O Hf O Hf O O Hf Hf O O Hf O O Hf Hf Hf O O O O O Hf Hf Hf O O O O O O Hf O O O Hf Hf O O Hf Hf O O La O O La O O La O Na O O O La Na Na Na", "tags": "1000110101101101010001000110101111010011010010111001100011011011001000101211222212112122121222211111122121122121211221122221211112122112111222121111111111111111", "positions_angstrom": [[9.2, 6.688, 17.526], [0.661, 9.747, 8.282], [6.392, 0.08, 6.018], [7.056, 6.276, 7.907], [9.018, 1.161, 12.065], [6.533, 4.303, 9.588], [3.548, 4.322, 8.529], [9.573, 2.848, 15.132], [1.014, 5.761, 5.66], [2.331, 7.945, 8.86], [1.607, 3.126, 12.096], [2.032, 4.522, 5.958], [1.758, -0.158, 13.582], [7.142, 9.049, 9.962], [0.21, 8.219, 6.164], [8.65, 1.973, 9.546], [8.786, 9.761, 7.007], [4.233, 6.727, 12.274], [6.623, 9.384, 8.432], [3.448, 2.837, 9.177], [7.683, 5.137, 8.838], [2.146, 0.561, 14.955], [4.848, 4.446, 7.56], [6.923, 8.059, 6.082], [3.56, 4.6, 5.307], [1.488, 6.555, 9.114], [6.529, 5.469, 11.92], [0.083, 6.417, 8.071], [1.92, 9.498, 9.262], [8.781, 2.547, 8.032], [8.67, 8.403, 10.09], [9.429, 1.376, 17.437], [9.588, 1.34, 15.783], [10.077, 7.571, 14.985], [0.452, 0.403, 5.904], [1.386, 6.596, 13.498], [10.4, 6.648, 6.461], [6.131, 1.59, 6.585], [2.804, 5.524, 9.53], [9.466, 7.241, 12.318], [1.228, 3.154, 5.51], [10.281, 6.602, 13.6], [7.602, 1.926, 7.144], [0.953, 1.858, 6.47], [0.553, 6.798, 10.441], [5.069, 4.354, 5.953], [8.63, 5.801, 10.015], [6.138, 7.959, 10.648], [4.607, 3.765, 11.365], [2.431, 1.623, 7.08], [10.278, 2.245, 7.525], [9.477, 4.472, 15.322], [7.94, 1.448, 10.931], [3.51, 1.493, 8.272], [5.62, 2.829, 5.633], [5.017, 1.381, 7.738], [9.43, 7.058, 10.673], [6.135, 4.053, 11.152], [8.871, 6.285, 5.974], [5.79, 7.0, 11.967], [1.479, 9.626, 10.769], [7.275, 6.494, 6.316], [7.014, 2.688, 11.545], [9.078, 7.838, 16.292], [2.263, 4.556, 7.57], [8.531, 4.134, 7.9], [7.125, 0.035, 10.67], [10.399, 9.663, 6.837], [6.222, 5.468, 5.561], [3.064, 0.186, 9.081], [3.192, 10.098, 15.749], [7.186, 9.444, 6.897], [6.469, 7.692, 13.249], [3.938, 10.029, 23.328], [3.832, 9.042, 19.484], [9.128, 7.961, 19.288], [9.174, 2.383, 21.326], [7.434, 7.589, 23.282], [7.44, 10.032, 23.33], [5.686, 3.63, 22.91], [5.68, 2.517, 19.132], [7.437, 0.972, 21.805], [0.312, 5.012, 16.045], [7.415, 1.296, 19.564], [3.936, 2.336, 23.277], [0.503, -0.003, 18.054], [3.94, 6.216, 21.804], [9.187, -0.148, 21.516], [7.274, 3.753, 19.451], [3.935, 4.78, 23.336], [7.62, 6.43, 19.65], [2.18, 2.376, 21.325], [0.441, 4.776, 23.34], [9.182, 7.63, 21.324], [5.689, -0.147, 21.513], [2.909, 3.799, 17.214], [5.668, 4.021, 17.411], [3.947, 6.328, 15.927], [2.452, 2.655, 19.213], [9.209, 4.084, 18.023], [4.076, 3.83, 19.446], [5.69, 8.882, 22.902], [5.683, 2.38, 21.322], [4.232, 2.888, 16.026], [7.436, 4.781, 23.34], [9.052, 2.471, 19.244], [5.853, 6.501, 17.761], [0.431, 2.334, 23.28], [9.184, 3.631, 22.914], [4.046, 5.426, 17.899], [5.689, 5.101, 21.52], [4.049, 1.195, 19.646], [7.437, 6.22, 21.81], [3.917, 6.533, 19.606], [9.634, 9.073, 17.204], [2.191, 8.878, 22.903], [0.441, 6.214, 21.807], [5.707, 8.04, 19.127], [0.239, 1.219, 19.673], [2.196, 7.625, 21.318], [7.43, 2.338, 23.283], [3.944, 7.587, 23.276], [9.189, 5.104, 21.528], [2.142, 7.863, 19.28], [3.937, 0.967, 21.802], [0.41, 5.223, 18.049], [2.158, 1.188, 17.866], [7.48, 8.987, 19.195], [0.836, 3.763, 19.264], [0.446, 7.584, 23.274], [2.034, 9.094, 17.639], [2.189, 5.098, 21.517], [9.188, 8.883, 22.908], [5.36, 9.157, 17.49], [0.352, 6.503, 19.665], [0.439, 10.025, 23.333], [7.43, 5.131, 18.029], [3.84, -0.165, 17.863], [5.083, 1.499, 17.291], [2.185, -0.15, 21.514], [0.436, 0.966, 21.807], [2.187, 3.63, 22.91], [2.103, 6.443, 17.749], [5.69, 7.629, 21.318], [3.072, 4.504, 12.843], [7.601, 7.973, 15.78], [0.628, 0.669, 15.766], [6.103, 6.218, 14.973], [9.542, 5.17, 13.833], [4.94, 3.977, 14.591], [2.282, 7.726, 15.574], [0.376, 9.068, 19.528], [2.395, 8.011, 11.942], [7.993, 4.893, 15.888], [8.418, 0.531, 15.109], [2.829, 2.029, 14.859], [0.856, 1.142, 11.851], [7.723, 2.27, 13.728], [7.3, 10.19, 17.04], [7.996, 9.271, 13.714]]}, "run_times": ["melt and quench of 2 cells with the learned potential PET-MAD, 64 runs (160 atoms): 2,275 to 6,032 s each on 4 vCPUs (AMD EPYC, Intel Xeon).", "r²SCAN relaxation, 125 runs (160 atoms): 146 to 963 s each on 16 vCPUs (AMD EPYC, Intel Xeon).", "HSE06 single point, 4 runs (160 atoms): 442 to 851 s each on 16 vCPUs (AMD EPYC, Intel Xeon)."]}